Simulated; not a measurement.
{"formula": "Zr2RhZn", "space_group": "Amm2", "property": "optical response and colour of a metal", "method": {"name": "r²SCAN", "program": "dft", "known_error": "In our tests on 21 metals, its reflectance near 633 nm missed the measured one by 4 percentage points in the median, but by 19 to 28 in copper, TiN and AuAl₂, and in an earlier test by 38 in VN."}, "notes": ["The spectrum is that of independent particles, without local fields or spin–orbit coupling. The free electrons' damping isn't calculated, but taken as 0.1 eV. The transitions between bands are smeared by 0.1 eV, and their lifetimes, which would smooth peaks and dips, are left out.", "A reflectance is a flat surface's at normal incidence, and the colour is that of its mirror reflection in daylight. They and ε are means over polarisations. The film is free-standing and has that mean ε, and the sunlight is AM1.5G. The sphere is far smaller than the wavelength, and a value for a range is a mean over photon energy.", "The lowest plasmon is taken as the first energy at which ε₁ rises through zero with an ε₂ under 2, or under 5 if that zero is sharp. The strongest peak of energy loss can lie far higher. Over 8 eV ε₁ often grazes zero, so the plasmon can be many eV wide, and another zero could have counted. Its energy hasn't been tested against measurement."], "structure": {"cell": {"a": 4.199, "b": 3.411, "c": 10.336}, "sites": [["Zr", "2a", 0, 0, 0], ["Zr", "2b", 0.5, 0, 0.2904], ["Rh", "2a", 0, 0, 0.7347], ["Zn", "2b", 0.5, 0, 0.5682]], "relaxed_in": "r²SCAN", "starting_structure": "a calculated one from the Alexandria database"}, "values": {"unscreened_plasma_energy_of_free_electrons_eV": 2.78, "least_unscreened_plasma_energy_over_polarisations_eV": 1.69, "polarisation_of_plasmon_and_onset": "along b", "lowest_plasmon_eV": 14.79, "interband_onset_eV": null, "reflectance_percent": {"450 nm": 47, "550 nm": 55, "633 nm": 59, "650 nm": 60}, "permittivity_at_633_nm": {"ε1": -4.3, "ε2": 22}, "interband_ε2": {"0.5 eV": 104, "0.75 eV": 68, "1 eV": 44, "1.25 eV": 36, "1.5 eV": 31, "2 eV": 21, "3 eV": 16, "5 eV": 7.8}, "plasmonic_quality_−ε1/ε2_at_633_nm": 0.2, "colour_CIELAB": {"L*": 79, "a*": 1, "b*": 7, "C*": 7}, "sunlight_absorbed_by_an_opaque_piece_percent": 40, "daylight_through_a_10_nm_film_percent": 25, "width_of_hyperbolic_range_eV": 0.0, "absorption_of_a_small_sphere_in_water_um2_per_um3": {"400 to 700 nm": 15, "700 to 1350 nm": 4.3}, "mean_interband_ε2_from_800_to_2500_nm": 52}, "ground_state": {"method": "r²SCAN", "program": "dft", "energy_above_hull_meV_per_atom": 48, "magnetic_order": "none"}, "notes_on_the_results": {"notes": ["The free electrons' plasma energy is 2.78 eV (1.7 along a, 3.7 along b and 2.6 along c). The plasmon is given for light polarised along b, where the crystal conducts best. That polarisation's ε₁ first rises through zero at 7.42 eV, but with an ε₂ of 4.0 that is too damped to count as a plasmon. With such a loss a zero counts only if its width is under a fifth of its energy, and this one's width is 2.34 eV. The lowest zero that is sharp, or has little loss, is the plasmon at 14.79 eV.", "For light polarised along b, the ε₂ of the transitions between bands is already over 1 at 0.3 eV, the lowest energy that is looked at, so no onset is given. A clear window, in which it stays under 1 just above the plasmon, is looked for only where the plasmon lies under 5 eV.", "At 633 nm, depending on the polarisation, it reflects 57% along a, 62% along b and 58% along c, a contrast of 5 points.", "The absorption of a small sphere of it in water has no strong, clear peak between 0.5 and 5 eV, but rises to 68 μm² per μm³ by 5 eV. The sphere's plasmon needs ε₁ near −3.5 and a small ε₂.", "From 2.23 eV to 3.93 eV, ε₁ is negative for one polarisation and positive for another, and that is the widest of several such stretches. But to count as hyperbolic it has to be larger in size than ε₂ in both, and no such range is 0.05 eV wide. Within that stretch it comes nearest at 2.58 eV, where ε is 4.2 + 16i along a, −3.1 + 17i along b and −2.8 + 10i along c."]}, "run_times": {"this_property": ["r²SCAN single point with independent-particle optics (4 atoms, 756 k-points, 378-point k-mesh for the optics, 66 bands, k·p interpolation between the k-points): 65 s on 4 vCPUs (Intel Xeon)."]}}